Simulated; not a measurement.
{"material": "amorphous Ta₇₅Ti₁₄Hf₁₁ oxide", "nominal_atomic_percent": {"Hf": 3.26, "O": 70.37, "Ta": 22.22, "Ti": 4.15}, "how_its_cells_were_made": "The learned potential PET-MAD-S 1.6 cooled 6 melts of about 99 atoms (starting temperature 4100 to 4500 K) at 91 to 98 K/ps, with its pressure corrected to DFT's, to 45% of their starting temperature, and then to 300 K in a few ps. VASP, in r²SCAN+rVV10 without spin, then relaxed each glass's atoms and volume at 0 K. Springs kept the hot anions from pairing. So fast a quench leaves more disorder than a real glass has, and the composition may really crystallise or unmix.", "cell": "Number 2 of 6. One cell's values scatter about the glass's.", "atoms_in_the_cell": {"Hf": 3, "O": 69, "Ta": 22, "Ti": 4}, "structure": {"method": "A learned potential's quench, last relaxed in r²SCAN+rVV10 by our DFT code.", "cubic_cell_side_angstrom": 10.857, "positions_angstrom": {"Hf": [[4.26, 9.7, 7.84], [5.71, 7.44, 1.73], [5.12, 2.2, 6.95]], "O": [[5.6, 5.08, 9.19], [2.49, 10.26, 8.76], [5.26, 8.78, 5.88], [3.51, 3.15, 0.41], [3.37, 1.95, 5.68], [3.76, 8.01, 1.04], [5.86, 6.95, 3.76], [8.34, 0.23, 9.49], [10.25, 6.34, 6.24], [8.37, 0.27, 6.0], [9.03, 3.01, 9.5], [10.38, 9.81, 0.21], [2.43, 6.51, 7.4], [3.65, 4.19, 7.21], [6.48, 4.46, 3.48], [8.97, 4.28, 2.07], [1.58, 7.64, 10.33], [7.8, 8.33, 2.08], [2.31, 9.96, 0.44], [3.31, 8.07, 3.66], [1.22, 3.12, 8.85], [8.47, 5.46, 9.77], [6.42, 8.01, 10.8], [4.48, 5.68, 1.27], [5.4, 6.04, 6.3], [1.23, 3.86, 5.49], [7.02, 10.74, 0.78], [4.22, 0.41, 1.27], [5.53, 0.26, 6.66], [0.3, 4.51, 0.12], [5.06, 3.61, 5.37], [2.92, 9.82, 6.22], [3.2, 5.82, 4.79], [5.26, 9.4, 2.43], [6.33, 2.38, 8.55], [0.14, 5.96, 8.66], [10.27, 8.15, 3.53], [7.05, 5.92, 1.29], [6.87, 10.73, 3.98], [3.05, 3.32, 3.41], [7.95, 8.53, 5.08], [4.45, 7.76, 8.25], [8.61, 8.37, 9.89], [10.05, 3.94, 7.22], [7.55, 1.97, 2.69], [7.16, 9.22, 7.86], [1.45, 9.12, 2.65], [0.49, 0.65, 9.6], [1.22, 1.06, 6.8], [0.18, 5.72, 3.8], [8.49, 4.87, 4.92], [5.23, 2.18, 2.48], [7.27, 4.5, 7.32], [3.74, 1.58, 8.28], [0.82, 0.53, 4.25], [9.79, 2.48, 4.37], [5.35, 10.22, 9.42], [1.65, 6.26, 1.94], [1.69, 1.19, 1.89], [9.86, 6.65, 1.15], [0.53, 3.37, 2.61], [3.29, 5.53, 9.85], [9.37, 0.07, 3.32], [1.26, 7.84, 5.47], [6.44, 3.63, 0.19], [7.15, 2.61, 5.59], [0.34, 8.78, 8.23], [9.86, 1.55, 1.2], [3.43, 0.16, 3.61]], "Ta": [[4.14, 5.89, 8.06], [10.71, 5.03, 1.91], [1.08, 9.46, 9.99], [4.56, 7.31, 4.92], [2.39, 0.41, 5.23], [7.0, 9.83, 6.15], [3.22, 9.67, 2.09], [8.18, 1.49, 4.48], [6.69, 4.63, 5.47], [0.7, 7.21, 7.31], [8.73, 9.11, 3.46], [6.03, 0.41, 2.24], [10.26, 4.62, 5.5], [7.3, 3.84, 9.13], [7.09, 9.68, 9.85], [0.03, 1.56, 2.8], [3.05, 3.99, 5.21], [1.89, 1.37, 8.43], [10.57, 4.2, 9.16], [3.39, 2.13, 1.97], [1.26, 7.49, 3.66], [8.31, 6.89, 0.14]], "Ti": [[9.76, 0.58, 10.54], [2.69, 6.64, 0.47], [7.22, 3.87, 2.02], [4.7, 4.5, 10.83]]}}, "density": {"method": "The volume that VASP's r²SCAN+rVV10 gave after the learned potential's quench.", "known_error": "It was 4% from the measured density (root mean square) in 45 oxide glasses and dense films.", "g_per_cm3": 7.54}, "thermal_conductivity": {"method": "Calculated by the harmonic theory of Allen and Feldman, in r²SCAN+rVV10 without spin, by our plane-wave PAW DFT code. That relaxed the cell's atoms again at its volume, to 0.003 eV/Å, and found its force constants by perturbation theory, at 500 eV and Γ. They were interpolated to 4×4×4 wavevectors, with the long-ranged forces of the Born charges. A mode's diffusivity sums its couplings to the others by the heat flux, and we gave that sum's delta function a Gaussian's standard deviation of 1.2 meV, which is four spacings of the lower half of the modes. The modes have Bose–Einstein statistics, and the structure is frozen at every temperature. Anharmonicity, the long free paths of sound waves, any electrons' heat and a film's interfaces are left out.", "known_error": "It usually reads low, and it failed its check on films. For about 55 bulk oxide glasses at room temperature, it gave a median 0.8 of the measured value, and 0.65 to 1.1 for eight in ten. About a quarter of those were measured as diffusivities, which we multiplied by our own heat capacities. For 19 oxide and nitride films the median was 0.8 too, but that range was 0.5 to 1.6, and it predicted the changes between one laboratory's films no better than assuming none. In–Zn and In–Ga–Zn oxides read 0.45 to 0.75, and no oxide of Hf or Zr could be checked. Other temperatures are nearly unchecked, and the cold values can be much lower still, as Si₃N₄'s was at 100 K.", "cautions": ["Some of these results are doubtful; see the notes after them."], "at_300_k_w_per_m_k": 0.701, "along_x_y_and_z_at_300_k_w_per_m_k": [0.698, 0.684, 0.722], "by_temperature_w_per_m_k": {"100 K": 0.35, "150 K": 0.481, "200 K": 0.578, "250 K": 0.649, "300 K": 0.701, "400 K": 0.77, "500 K": 0.811, "600 K": 0.836}, "notes_on_the_results": {"cautions": ["In this cell, some interpolated modes away from Γ are imaginary, and are left out."]}}, "dielectric_response": {"method": "Perturbation theory in r²SCAN+rVV10 by our DFT code, on a shifted 2×2×2 mesh, with the ions' part from the harmonic modes at Γ. One soft mode can dominate that part in a cell.", "known_error": "These weren't themselves checked against measurements. In 356 oxide cells both constants were a median 2% above those of a method in VASP, whose static constant erred by about 25% against measured oxides. That one was 1.6 to 1.8 times too high for five of nine films with much La or Zr, and only 0.4 to 0.6 of the four highest measured constants, those of Nb₂O₅, SrTa₂O₆, LaLuO₃ and a bismuth borate.", "electronic_dielectric_constant": 4.57, "static_dielectric_constant": 28.4, "mean_born_charges_e": {"Hf": 5.47, "O": -2.53, "Ta": 6.32, "Ti": 4.83}}, "run_times": ["r²SCAN+rVV10 relaxation, perturbation theory with a field and Allen–Feldman sums in our DFT code (98 atoms): 580 s on 16 vCPUs (AMD EPYC)."]}